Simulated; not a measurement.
{"formula": "CuNi2Se4", "space_group": "Fd-3m", "property": "Bader charges", "method": {"name": "r²SCAN, with Bader's analysis of the density", "program": "our DFT code", "known_error": "In our tests on over 100 crystals, our DFT code's and VASP's mean charges of an element differed by 0.01 e in the median, and by about 0.3 e at most, in perchlorates, where our DFT code's match a calculation with all the electrons."}, "notes": ["A Bader charge is not an oxidation state: in a salt it's usually smaller, and in an alloy it also counts how the atoms share the space.", "Our own script averages the atoms' charges, and gives any maximum of the density on a bond between two like atoms of a non-metal or metalloid to those atoms.", "Electrons between the atoms, as in an electride, count as an atom's unless the density has a maximum there.", "The remaining notes are on the crystal's structure and ground state.", "Without a U, r²SCAN can turn an insulating sulfide or selenide with moments into a metal, as r²SCAN did GaV₄S₈ in our tests, though most such metals had no gap in HSE06 either.", "r²SCAN can give a metal moments that are too large, or that the real one lacks, and can choose the wrong order."], "structure": {"origin_choice": 2, "cell": {"a": 10.077}, "sites": [["Cu", "8a", 0.125, 0.125, 0.125], ["Ni", "16d", 0.5, 0.5, 0.5], ["Se", "32e", 0.2607, 0.2607, 0.2607]], "relaxed_in": "r²SCAN", "starting_structure": "a calculated one from the Alexandria database"}, "values": {"mean_charges_e": {"Cu": 0.45, "Ni": 0.57, "Se": -0.4}, "mean_basin_volumes_Å3": {"Cu": 14.8, "Ni": 10.5, "Se": 23.0}}, "ground_state": {"method": "r²SCAN", "program": "our DFT code", "energy_above_hull_meV_per_atom": 0, "magnetic_order": "ferromagnetic"}, "run_times": {"this_property": ["Our DFT code, r²SCAN single point with Bader charges (14 atoms, 7×7×7 k-mesh, spin-polarised): 2.8 min on 4 vCPUs (Intel Xeon)."]}}